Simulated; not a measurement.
{"material": "amorphous La₀.₇Al₀.₃O₁.₅ on Ge", "family": "amorphous insulators on silicon, germanium and other cubic channels", "design": {"channel": "Ge", "host": "La", "guest": "Al", "share": 0.3, "nitrogen": 0}, "what": "one periodic stack of amorphous La₀.₇Al₀.₃O₁.₅ and Ge(001), with two interfaces", "formula": "Al15La35Ge88O91", "method": "A stack is periodic, with two abrupt interfaces on Ge(001), and has no native oxide, interlayer, hydrogen or fixed charge. The insulator has just enough extra anions to take the electrons of the faces' cut bonds. The insulator was melted and quenched between the faces by the learned potential PET-MAD, with every mass set to 25 u, under restraints that keep the channel whole, its back bonds free of anions, the anions apart and the film unpolarised. Then r²SCAN relaxed it for up to about eight steps at one k-point, with the channel's inner planes held, and lined up the two sides by the potentials at their atoms. The insulator's edges are medians over 6 cells of the glass alone, which PET-MAD quenched and r²SCAN relaxed. They are from PBE0 with 1/ε∞ of exact exchange, in one snapshot of PET-MAD's zero-point and 300 K vibrations. The channel's edges are HSE06's at r²SCAN's lattice, with the valence edge raised as spin–orbit coupling raises r²SCAN's. The code is our DFT code, but for the channel's lattice and spin–orbit shift and the glass's ε∞, which are VASP's.", "check_against_measurements": {"summary": "This method failed its check, against internal photoemission from one group on 12 channels and photoemission from seven groups on silicon. Between channels, a change in the insulator's conduction edge over the channel's valence edge was 0.68 eV off (root mean square), where 0.5 was allowed and predicting no change gives 0.70. A change of insulator was 0.69 eV off for electrons, against 0.64, and 0.87 for holes, against 0.92. Without silica, both were about twice as far off as predicting no change. Against internal photoemission, the conduction edges of insulators other than silica lay 0.5 eV too low on silicon, on average, and 0.5 eV too high on germanium. Barriers for holes were 0.7 eV too high on average, and Al₂O₃'s and HfO₂'s on silicon 0.9 to 2.3 eV too high. Nine of the alloy channels weren't compared, SiGe among them. The channel's gap, which the barrier for electrons subtracts, is unchecked, as are the density, the permittivity and the bonds.", "properties": {}}, "caveats": ["The potential feels no long-range field, and it sets where the ions near the interface end up, and so the interface's dipole. Melting eight pairs again in r²SCAN moved their mean barriers by up to 0.7 eV, and the standard errors leave that out.", "A stack has a gap if r²SCAN gives it over 0.3 eV at its one k-point. The others are averaged in, and the mean is unsound if they are the majority.", "By our own rule, a cell is partly crystallised if its cations' strongest Bragg peak is over half a perfect crystal's. Glassy ones have 0.15 to 0.4 of it, and some lie between.", "The hybrid's gaps of these glasses can miss those of real films by about 2 eV either way. Silica's is 9.9 eV against a measured 8.9 (Afanas'ev and Stesmans, 2000)."], "against_photoemission": "This very pair wasn't compared. In the check's Hf₂La₂O₇ on Ge, the insulator's conduction edge over the channel's valence edge is 0.71 eV above one group's measured value, and the barrier for holes is 0.65 eV below what follows from that group's gap of the insulator. This design may miss by another amount.", "this_stack": {"electron_barrier_ev": 2.917, "hole_barrier_ev": 1.971, "r2scan_gap_at_one_k_point_ev": 0.933}, "mean_of_all_stacks": {"electron_barrier_ev": 2.825, "hole_barrier_ev": 2.063, "percent_with_a_gap": 90.0}, "partly_crystallised": false, "strongest_bragg_peak_of_the_cations": 0.231, "mean_atom_of_the_channel_faces": {"bonds_to_insulator_anions": 2.0, "bonds_to_insulator_cations": 0.0, "bonds_along_the_face": 0.0, "share_with_under_four_bonds": 0.0}, "largest_force_left_ev_angstrom": 0.076, "quench_ps": 13.8, "structure_from_learned_potential": {"lattice_angstrom": [[11.361, 0.0, 0.0], [0.0, 11.361, 0.0], [0.0, 0.0, 34.007]], "sites_fractional": [["Ge", 0.98, 0.979, 0.4215], ["Ge", 0.2799, 0.2726, 0.4245], ["Ge", 0.0205, 0.4996, 0.4087], ["Ge", 0.2306, 0.7194, 0.4202], ["Ge", 0.5202, 0.0108, 0.4207], ["Ge", 0.7191, 0.2187, 0.4131], ["Ge", 0.4919, 0.4776, 0.4193], ["Ge", 0.7603, 0.7553, 0.4197], ["Ge", 0.1426, 0.3619, 0.3745], ["Ge", 0.3798, 0.1266, 0.3804], ["Ge", 0.1268, 0.8712, 0.3801], ["Ge", 0.3767, 0.6177, 0.378], ["Ge", 0.6155, 0.3627, 0.3735], ["Ge", 0.876, 0.1181, 0.377], ["Ge", 0.6232, 0.8707, 0.3775], ["Ge", 0.87, 0.6176, 0.3754], ["Ge", 0.0006, 0.2465, 0.3354], ["Ge", 0.2504, 0.0012, 0.338], ["Ge", 0.9985, 0.7501, 0.3357], ["Ge", 0.2532, 0.4996, 0.3337], ["Ge", 0.4911, 0.2439, 0.3328], ["Ge", 0.749, 0.9962, 0.3348], ["Ge", 0.4977, 0.747, 0.3359], ["Ge", 0.7437, 0.4945, 0.3346], ["Ge", 0.125, 0.125, 0.2923], ["Ge", 0.375, 0.375, 0.2923], ["Ge", 0.125, 0.625, 0.2923], ["Ge", 0.375, 0.875, 0.2923], ["Ge", 0.625, 0.125, 0.2923], ["Ge", 0.875, 0.375, 0.2923], ["Ge", 0.625, 0.625, 0.2923], ["Ge", 0.875, 0.875, 0.2923], ["Ge", 0.0, 0.0, 0.2506], ["Ge", 0.25, 0.25, 0.2506], ["Ge", 0.0, 0.5, 0.2506], ["Ge", 0.25, 0.75, 0.2506], ["Ge", 0.5, 0.0, 0.2506], ["Ge", 0.75, 0.25, 0.2506], ["Ge", 0.5, 0.5, 0.2506], ["Ge", 0.75, 0.75, 0.2506], ["Ge", 0.125, 0.375, 0.2088], ["Ge", 0.375, 0.125, 0.2088], ["Ge", 0.125, 0.875, 0.2088], ["Ge", 0.375, 0.625, 0.2088], ["Ge", 0.625, 0.375, 0.2088], ["Ge", 0.875, 0.125, 0.2088], ["Ge", 0.625, 0.875, 0.2088], ["Ge", 0.875, 0.625, 0.2088], ["Ge", 0.0, 0.25, 0.167], ["Ge", 0.25, 0.0, 0.167], ["Ge", 0.0, 0.75, 0.167], ["Ge", 0.25, 0.5, 0.167], ["Ge", 0.5, 0.25, 0.167], ["Ge", 0.75, 0.0, 0.167], ["Ge", 0.5, 0.75, 0.167], ["Ge", 0.75, 0.5, 0.167], ["Ge", 0.125, 0.125, 0.1253], ["Ge", 0.375, 0.375, 0.1253], ["Ge", 0.125, 0.625, 0.1253], ["Ge", 0.375, 0.875, 0.1253], ["Ge", 0.625, 0.125, 0.1253], ["Ge", 0.875, 0.375, 0.1253], ["Ge", 0.625, 0.625, 0.1253], ["Ge", 0.875, 0.875, 0.1253], ["Ge", 0.0028, 0.9987, 0.0822], ["Ge", 0.2521, 0.2469, 0.0824], ["Ge", 0.0026, 0.4989, 0.084], ["Ge", 0.2511, 0.7513, 0.0827], ["Ge", 0.5035, 0.9966, 0.0836], ["Ge", 0.7542, 0.2462, 0.0848], ["Ge", 0.502, 0.4999, 0.0831], ["Ge", 0.7506, 0.7491, 0.0816], ["Ge", 0.1279, 0.376, 0.0421], ["Ge", 0.3766, 0.1162, 0.0416], ["Ge", 0.1309, 0.8795, 0.0393], ["Ge", 0.3807, 0.6277, 0.0418], ["Ge", 0.6326, 0.3728, 0.0444], ["Ge", 0.8779, 0.1254, 0.0418], ["Ge", 0.6299, 0.8793, 0.0396], ["Ge", 0.8797, 0.6217, 0.0413], ["Ge", 0.987, 0.2672, 0.0015], ["Ge", 0.2735, 0.9832, 0.9949], ["Ge", 0.0212, 0.7332, 0.0006], ["Ge", 0.2414, 0.5158, 0.0019], ["Ge", 0.5229, 0.2303, 0.0058], ["Ge", 0.745, 0.0179, 0.998], ["Ge", 0.485, 0.772, 0.9999], ["Ge", 0.7724, 0.4754, 0.0017], ["O", 0.1232, 0.6122, 0.8692], ["Al", 0.6721, 0.5885, 0.4935], ["O", 0.869, 0.1783, 0.7352], ["O", 0.6412, 0.1019, 0.4376], ["La", 0.0604, 0.7444, 0.8187], ["O", 0.8894, 0.1721, 0.8792], ["La", 0.9347, 0.3476, 0.9057], ["La", 0.9246, 0.7091, 0.6037], ["La", 0.2612, 0.2542, 0.9318], ["O", 0.2514, 0.9953, 0.7276], ["O", 0.612, 0.9098, 0.6273], ["O", 0.3243, 0.7216, 0.6303], ["O", 0.6063, 0.5872, 0.5398], ["O", 0.2733, 0.7417, 0.4689], ["La", 0.1881, 0.711, 0.9179], ["La", 0.2286, 0.6038, 0.7424], ["Al", 0.5724, 0.4979, 0.5805], ["O", 0.8447, 0.85, 0.8758], ["O", 0.2986, 0.4699, 0.9566], ["Al", 0.838, 0.0459, 0.5889], ["O", 0.9794, 0.5486, 0.56], ["O", 0.2185, 0.2137, 0.4665], ["O", 0.2541, 0.7099, 0.8025], ["O", 0.1051, 0.6204, 0.4304], ["La", 0.3297, 0.1216, 0.6038], ["O", 0.1307, 0.8754, 0.8804], ["La", 0.6298, 0.1058, 0.7233], ["La", 0.3294, 0.969, 0.8699], ["La", 0.0002, 0.6254, 0.4968], ["O", 0.9935, 0.0261, 0.4708], ["O", 0.1281, 0.3329, 0.8898], ["La", 0.504, 0.4595, 0.7433], ["Al", 0.5816, 0.0044, 0.5869], ["O", 0.441, 0.6391, 0.759], ["La", 0.9131, 0.6493, 0.7151], ["Al", 0.1182, 0.4747, 0.5618], ["O", 0.8796, 0.3725, 0.9808], ["O", 0.6313, 0.1271, 0.9859], ["O", 0.3251, 0.4416, 0.7026], ["O", 0.8545, 0.3956, 0.795], ["O", 0.0453, 0.2245, 0.9563], ["O", 0.4029, 0.1924, 0.7074], ["O", 0.0706, 0.5434, 0.7929], ["Al", 0.8526, 0.3778, 0.4784], ["O", 0.616, 0.3429, 0.892], ["La", 0.5143, 0.3136, 0.8322], ["O", 0.7538, 0.9603, 0.697], ["O", 0.3031, 0.76, 0.7077], ["O", 0.1891, 0.5693, 0.5949], ["La", 0.1521, 0.8659, 0.6763], ["La", 0.47, 0.8023, 0.6641], ["La", 0.3627, 0.8658, 0.7678], ["Al", 0.2361, 0.7196, 0.5887], ["O", 0.5637, 0.5725, 0.6282], ["O", 0.1325, 0.6241, 0.9857], ["La", 0.3468, 0.4965, 0.6319], ["O", 0.366, 0.8603, 0.9808], ["O", 0.6263, 0.2838, 0.7658], ["Al", 0.0921, 0.9773, 0.5817], ["O", 0.7451, 0.3169, 0.4507], ["La", 0.994, 0.153, 0.6728], ["O", 0.9708, 0.0251, 0.8015], ["Al", 0.7008, 0.5838, 0.6537], ["O", 0.8974, 0.2832, 0.5154], ["O", 0.9843, 0.7763, 0.9521], ["O", 0.0237, 0.9984, 0.7083], ["O", 0.5531, 0.1428, 0.6089], ["O", 0.8579, 0.5444, 0.8853], ["O", 0.4713, 0.2825, 0.9601], ["La", 0.3679, 0.5639, 0.5115], ["O", 0.115, 0.0475, 0.6273], ["O", 0.3026, 0.2959, 0.6391], ["O", 0.0822, 0.3284, 0.5705], ["O", 0.2408, 0.0444, 0.9491], ["O", 0.3931, 0.1716, 0.8855], ["Al", 0.2889, 0.2901, 0.6912], ["O", 0.8642, 0.9297, 0.6224], ["O", 0.4809, 0.8533, 0.8236], ["O", 0.5497, 0.543, 0.463], ["O", 0.8745, 0.8601, 0.4352], ["Al", 0.6637, 0.2409, 0.6226], ["O", 0.9767, 0.4372, 0.4543], ["O", 0.7507, 0.7333, 0.6597], ["La", 0.7965, 0.6999, 0.9211], ["O", 0.9145, 0.7776, 0.5318], ["La", 0.6646, 0.9153, 0.8382], ["O", 0.0193, 0.7104, 0.6627], ["La", 0.2018, 0.4398, 0.838], ["O", 0.4621, 0.9525, 0.4632], ["La", 0.8265, 0.9247, 0.5046], ["La", 0.515, 0.4766, 0.928], ["Al", 0.7458, 0.8873, 0.6526], ["Al", 0.3679, 0.0448, 0.6997], ["O", 0.1199, 0.8245, 0.5904], ["La", 0.9619, 0.9867, 0.903], ["La", 0.1361, 0.1165, 0.7688], ["O", 0.7182, 0.0115, 0.78], ["O", 0.6186, 0.7009, 0.8792], ["La", 0.8261, 0.1775, 0.81], ["O", 0.7077, 0.5331, 0.9597], ["O", 0.2686, 0.0111, 0.8099], ["O", 0.5942, 0.5032, 0.8108], ["O", 0.3214, 0.7321, 0.5464], ["O", 0.6765, 0.258, 0.6735], ["O", 0.69, 0.5356, 0.7033], ["O", 0.9617, 0.0321, 0.5577], ["La", 0.7834, 0.356, 0.7222], ["O", 0.3736, 0.7555, 0.893], ["O", 0.7968, 0.9819, 0.9515], ["La", 0.8609, 0.384, 0.5749], ["O", 0.3753, 0.3918, 0.4428], ["O", 0.5421, 0.9383, 0.9007], ["O", 0.8026, 0.5081, 0.5006], ["O", 0.9703, 0.4552, 0.7259], ["O", 0.2012, 0.0396, 0.5501], ["O", 0.6552, 0.3692, 0.5919], ["O", 0.7159, 0.0052, 0.5598], ["La", 0.776, 0.5676, 0.8234], ["La", 0.5939, 0.1424, 0.9119], ["O", 0.3641, 0.4145, 0.7936], ["O", 0.4869, 0.9563, 0.7169], ["La", 0.078, 0.1887, 0.5147], ["O", 0.4233, 0.4647, 0.5701], ["O", 0.823, 0.5308, 0.627], ["O", 0.3492, 0.9822, 0.6528], ["O", 0.0655, 0.7555, 0.7437], ["O", 0.1717, 0.5115, 0.5151], ["O", 0.5461, 0.7227, 0.9549], ["O", 0.1514, 0.2329, 0.7051], ["La", 0.3348, 0.9111, 0.5125], ["Al", 0.5171, 0.7876, 0.908], ["La", 0.8823, 0.9248, 0.7505], ["O", 0.8475, 0.7219, 0.7841], ["La", 0.4419, 0.6382, 0.8299], ["O", 0.6458, 0.1238, 0.8475], ["O", 0.4003, 0.4692, 0.8735], ["O", 0.4477, 0.98, 0.5635], ["Al", 0.9999, 0.4156, 0.7757], ["O", 0.0828, 0.3017, 0.7962], ["O", 0.7227, 0.723, 0.4702], ["O", 0.8139, 0.1862, 0.6101]]}, "structure_after_r2scan": {"lattice_angstrom": [[11.361, 0.0, 0.0], [0.0, 11.361, 0.0], [0.0, 0.0, 34.007]], "sites_fractional": [["Ge", 0.9766, 0.9833, 0.4195], ["Ge", 0.2762, 0.2713, 0.422], ["Ge", 0.0207, 0.505, 0.4093], ["Ge", 0.2284, 0.7244, 0.4179], ["Ge", 0.5227, 0.0145, 0.4191], ["Ge", 0.7197, 0.223, 0.4099], ["Ge", 0.4859, 0.4787, 0.4173], ["Ge", 0.7618, 0.7603, 0.4176], ["Ge", 0.1392, 0.3662, 0.3743], ["Ge", 0.3805, 0.1278, 0.3793], ["Ge", 0.1253, 0.8755, 0.3792], ["Ge", 0.3737, 0.62, 0.3768], ["Ge", 0.6131, 0.366, 0.372], ["Ge", 0.876, 0.1211, 0.3752], ["Ge", 0.6227, 0.8725, 0.3765], ["Ge", 0.8704, 0.619, 0.3753], ["Ge", 0.0014, 0.2485, 0.3342], ["Ge", 0.2508, 0.0021, 0.3366], ["Ge", 0.9986, 0.7512, 0.3351], ["Ge", 0.2526, 0.4996, 0.3328], ["Ge", 0.491, 0.2447, 0.3316], ["Ge", 0.7489, 0.997, 0.3338], ["Ge", 0.4979, 0.7475, 0.3348], ["Ge", 0.7446, 0.4959, 0.3339], ["Ge", 0.125, 0.125, 0.2923], ["Ge", 0.375, 0.375, 0.2923], ["Ge", 0.125, 0.625, 0.2923], ["Ge", 0.375, 0.875, 0.2923], ["Ge", 0.625, 0.125, 0.2923], ["Ge", 0.875, 0.375, 0.2923], ["Ge", 0.625, 0.625, 0.2923], ["Ge", 0.875, 0.875, 0.2923], ["Ge", 0.0, 0.0, 0.2506], ["Ge", 0.25, 0.25, 0.2506], ["Ge", 0.0, 0.5, 0.2506], ["Ge", 0.25, 0.75, 0.2506], ["Ge", 0.5, 0.0, 0.2506], ["Ge", 0.75, 0.25, 0.2506], ["Ge", 0.5, 0.5, 0.2506], ["Ge", 0.75, 0.75, 0.2506], ["Ge", 0.125, 0.375, 0.2088], ["Ge", 0.375, 0.125, 0.2088], ["Ge", 0.125, 0.875, 0.2088], ["Ge", 0.375, 0.625, 0.2088], ["Ge", 0.625, 0.375, 0.2088], ["Ge", 0.875, 0.125, 0.2088], ["Ge", 0.625, 0.875, 0.2088], ["Ge", 0.875, 0.625, 0.2088], ["Ge", 0.0, 0.25, 0.167], ["Ge", 0.25, 0.0, 0.167], ["Ge", 0.0, 0.75, 0.167], ["Ge", 0.25, 0.5, 0.167], ["Ge", 0.5, 0.25, 0.167], ["Ge", 0.75, 0.0, 0.167], ["Ge", 0.5, 0.75, 0.167], ["Ge", 0.75, 0.5, 0.167], ["Ge", 0.125, 0.125, 0.1253], ["Ge", 0.375, 0.375, 0.1253], ["Ge", 0.125, 0.625, 0.1253], ["Ge", 0.375, 0.875, 0.1253], ["Ge", 0.625, 0.125, 0.1253], ["Ge", 0.875, 0.375, 0.1253], ["Ge", 0.625, 0.625, 0.1253], ["Ge", 0.875, 0.875, 0.1253], ["Ge", 0.0012, 0.0002, 0.0824], ["Ge", 0.2498, 0.2493, 0.0828], ["Ge", 0.0009, 0.5002, 0.0842], ["Ge", 0.2502, 0.7531, 0.0828], ["Ge", 0.5016, 0.9989, 0.084], ["Ge", 0.752, 0.2482, 0.0848], ["Ge", 0.5003, 0.5015, 0.0834], ["Ge", 0.749, 0.7506, 0.0822], ["Ge", 0.1249, 0.3774, 0.0417], ["Ge", 0.376, 0.121, 0.042], ["Ge", 0.1291, 0.8812, 0.0392], ["Ge", 0.3791, 0.6296, 0.0413], ["Ge", 0.6295, 0.3747, 0.0442], ["Ge", 0.8752, 0.1268, 0.0418], ["Ge", 0.6274, 0.8809, 0.0401], ["Ge", 0.8767, 0.6233, 0.0417], ["Ge", 0.9825, 0.2686, 0.001], ["Ge", 0.2726, 0.9882, 0.9956], ["Ge", 0.0189, 0.7333, 0.0014], ["Ge", 0.2374, 0.5193, 0.002], ["Ge", 0.521, 0.2335, 0.0049], ["Ge", 0.7392, 0.0212, 0.9985], ["Ge", 0.4822, 0.7763, 0.9996], ["Ge", 0.7681, 0.4795, 0.002], ["O", 0.1171, 0.632, 0.8689], ["Al", 0.6601, 0.5941, 0.4911], ["O", 0.8483, 0.1939, 0.7343], ["O", 0.6471, 0.1033, 0.4342], ["La", 0.0472, 0.7655, 0.8182], ["O", 0.8699, 0.1826, 0.8811], ["La", 0.9219, 0.3588, 0.9063], ["La", 0.9129, 0.7261, 0.6033], ["La", 0.254, 0.2625, 0.9305], ["O", 0.2403, 0.0125, 0.726], ["O", 0.5988, 0.9286, 0.6239], ["O", 0.3114, 0.7426, 0.6275], ["O", 0.5922, 0.6006, 0.5368], ["O", 0.2788, 0.7564, 0.4646], ["La", 0.1787, 0.7302, 0.9179], ["La", 0.2172, 0.6187, 0.7427], ["Al", 0.5577, 0.5152, 0.5788], ["O", 0.8393, 0.8581, 0.8754], ["O", 0.296, 0.4692, 0.9578], ["Al", 0.8261, 0.0659, 0.587], ["O", 0.9634, 0.5664, 0.5567], ["O", 0.2148, 0.212, 0.4637], ["O", 0.2414, 0.7289, 0.8012], ["O", 0.1018, 0.6294, 0.4295], ["La", 0.3177, 0.1433, 0.603], ["O", 0.1222, 0.896, 0.8815], ["La", 0.6176, 0.1235, 0.7213], ["La", 0.3247, 0.9811, 0.8676], ["La", 0.9754, 0.642, 0.4945], ["O", 0.987, 0.04, 0.4674], ["O", 0.1164, 0.3447, 0.8903], ["La", 0.4945, 0.482, 0.7426], ["Al", 0.5702, 0.0258, 0.5842], ["O", 0.433, 0.6619, 0.758], ["La", 0.8977, 0.6664, 0.7161], ["Al", 0.1049, 0.4977, 0.5588], ["O", 0.8751, 0.376, 0.9816], ["O", 0.6292, 0.1312, 0.9851], ["O", 0.3161, 0.4602, 0.7012], ["O", 0.8414, 0.4102, 0.7948], ["O", 0.0361, 0.2229, 0.9557], ["O", 0.3908, 0.2091, 0.7038], ["O", 0.052, 0.5624, 0.7927], ["Al", 0.8437, 0.3844, 0.4766], ["O", 0.6082, 0.3541, 0.8901], ["La", 0.5004, 0.3285, 0.8311], ["O", 0.7401, 0.9767, 0.694], ["O", 0.2885, 0.7727, 0.7062], ["O", 0.1716, 0.5935, 0.5925], ["La", 0.1375, 0.8837, 0.6764], ["La", 0.4573, 0.8216, 0.6617], ["La", 0.3536, 0.8821, 0.7658], ["Al", 0.2213, 0.743, 0.5866], ["O", 0.5504, 0.5891, 0.6265], ["O", 0.1305, 0.6276, 0.9851], ["La", 0.3302, 0.5198, 0.631], ["O", 0.3636, 0.865, 0.9813], ["O", 0.6085, 0.2998, 0.7655], ["Al", 0.0789, 0.9983, 0.5806], ["O", 0.7413, 0.3276, 0.4459], ["La", 0.9829, 0.176, 0.6719], ["O", 0.9566, 0.0425, 0.8004], ["Al", 0.6888, 0.601, 0.6513], ["O", 0.8835, 0.2887, 0.5135], ["O", 0.9765, 0.7781, 0.9539], ["O", 0.0124, 0.0216, 0.7078], ["O", 0.5408, 0.1625, 0.607], ["O", 0.8486, 0.555, 0.8866], ["O", 0.4691, 0.287, 0.9596], ["La", 0.355, 0.587, 0.5104], ["O", 0.099, 0.0714, 0.6255], ["O", 0.2858, 0.3181, 0.6374], ["O", 0.0721, 0.3497, 0.5661], ["O", 0.2401, 0.0529, 0.9508], ["O", 0.384, 0.1824, 0.8847], ["Al", 0.278, 0.3095, 0.6896], ["O", 0.8499, 0.9461, 0.6189], ["O", 0.4693, 0.8668, 0.823], ["O", 0.54, 0.5468, 0.4605], ["O", 0.8738, 0.8644, 0.434], ["Al", 0.6508, 0.2608, 0.6212], ["O", 0.9719, 0.4414, 0.4538], ["O", 0.7364, 0.7507, 0.6558], ["La", 0.7878, 0.7129, 0.9221], ["O", 0.9009, 0.797, 0.529], ["La", 0.657, 0.9232, 0.8359], ["O", 0.0013, 0.729, 0.6629], ["La", 0.1862, 0.4563, 0.838], ["O", 0.4647, 0.9619, 0.462], ["La", 0.8192, 0.9496, 0.5034], ["La", 0.5085, 0.4844, 0.9268], ["Al", 0.7322, 0.9048, 0.6496], ["Al", 0.3553, 0.0619, 0.6975], ["O", 0.1043, 0.846, 0.5894], ["La", 0.9512, 0.0011, 0.9031], ["La", 0.124, 0.1321, 0.7679], ["O", 0.7036, 0.0262, 0.7783], ["O", 0.6108, 0.7102, 0.8782], ["La", 0.8098, 0.1917, 0.8092], ["O", 0.7036, 0.5379, 0.9603], ["O", 0.2588, 0.0275, 0.8084], ["O", 0.582, 0.5188, 0.8098], ["O", 0.3039, 0.757, 0.5436], ["O", 0.6629, 0.2792, 0.6719], ["O", 0.6827, 0.5557, 0.7012], ["O", 0.9497, 0.0519, 0.5553], ["La", 0.7681, 0.3743, 0.7223], ["O", 0.3673, 0.766, 0.8939], ["O", 0.7924, 0.9789, 0.9531], ["La", 0.8475, 0.3994, 0.5728], ["O", 0.3713, 0.3898, 0.4389], ["O", 0.5394, 0.9477, 0.9001], ["O", 0.7899, 0.513, 0.4985], ["O", 0.956, 0.4711, 0.7254], ["O", 0.1883, 0.06, 0.5487], ["O", 0.6414, 0.3864, 0.5892], ["O", 0.7044, 0.0283, 0.5567], ["La", 0.7643, 0.5836, 0.8245], ["La", 0.5887, 0.1522, 0.9098], ["O", 0.3468, 0.4456, 0.7927], ["O", 0.4742, 0.9732, 0.7142], ["La", 0.0699, 0.2081, 0.5135], ["O", 0.4073, 0.4865, 0.5688], ["O", 0.8086, 0.5472, 0.6235], ["O", 0.3348, 0.0002, 0.6506], ["O", 0.0487, 0.7787, 0.7439], ["O", 0.1594, 0.5358, 0.5125], ["O", 0.5455, 0.7325, 0.9543], ["O", 0.1413, 0.2539, 0.7049], ["La", 0.3258, 0.935, 0.5105], ["Al", 0.5117, 0.7978, 0.9075], ["La", 0.8685, 0.9439, 0.7484], ["O", 0.8287, 0.7414, 0.785], ["La", 0.4277, 0.6511, 0.8292], ["O", 0.6309, 0.1341, 0.8455], ["O", 0.389, 0.476, 0.8739], ["O", 0.4373, 0.0025, 0.5601], ["Al", 0.9857, 0.4327, 0.7753], ["O", 0.0726, 0.3205, 0.7949], ["O", 0.7197, 0.7222, 0.4663], ["O", 0.8011, 0.2055, 0.6086]]}, "definitions": "The barrier for holes is the channel's valence edge less the insulator's, and that for electrons is the insulator's conduction edge less the channel's. By our own rule, the glass's valence edge passes over one filled level for every 20 anions, which in oxides usually puts it 0.2 to 0.7 eV under the highest, and with nitrogen can put it further. Its conduction edge passes over up to as many empty levels that are spread over fewer than ten atoms.", "run_times": ["r²SCAN and HSE06 on the channel's crystal in our DFT code (8 atoms): 44 s on 16 vCPUs (Intel Xeon).", "melt, quench and vibrations of the glass with PET-MAD, 6 runs (100 atoms): 1,392 to 1,941 s each on 4 vCPUs (AMD EPYC).", "r²SCAN relaxation of the glass in our DFT code, 6 runs (100 atoms): 110 to 1,092 s each on 16 vCPUs (AMD EPYC, Intel Xeon).", "levels of the glass in our DFT code, once with HSE06 and twice with dielectric-dependent PBE0, 6 runs (100 atoms): 223 to 820 s each on 16 vCPUs (AMD EPYC, Intel Xeon).", "melt and quench of the insulator on the channel with PET-MAD, 10 runs (229 atoms): 606 to 1,008 s each on 16 vCPUs (AMD EPYC, Intel Xeon).", "r²SCAN relaxation of the stack in our DFT code, 10 runs (229 atoms): 385 to 1,187 s each on 16 vCPUs (Intel Xeon)."]}